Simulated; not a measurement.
{"formula": "Ba3LaYS6", "space_group": "R-3c", "property": "electronic permittivity and Born charges", "method": {"name": "HSE06 perturbation theory, with the ions held, on the structure from r²SCAN+rVV10", "program": "dft", "known_error": "In our tests of HSE06 on 19 crystals without moments, the electronic permittivity was typically 2% from the measured one, and at worst 35% too low."}, "notes": ["The indices and the reflectance, at normal incidence, hold well below the gap and above the vibrations, and the polarisability is by Clausius and Mossotti's relation. A single permittivity is a mean over directions, and the single index and the reflectance follow from the mean electronic permittivity. The principal indices are listed lowest first, and the birefringence is their spread.", "Tensors have x along a and y in the plane of a and b, and a Born tensor is that of the atom at its site's listed position, with a row for each direction of the field.", "The structure's stability wasn't tested in HSE06.", "The remaining notes are on the crystal's structure and ground state.", "The gap in r²SCAN+rVV10 is typically 20 to 30% too narrow, by our tests."], "structure": {"cell": {"a": 12.216, "c": 14.467}, "sites": [["Ba", "18e", 0.3756, 0, 0.25], ["La", "6a", 0, 0, 0.25], ["Y", "6b", 0, 0, 0], ["S", "36f", 0.0242, 0.1864, 0.3855]], "relaxed_in": "r²SCAN+rVV10", "starting_structure": "a guess, made by putting other elements into another crystal's structure, and relaxing or resizing it with learned potentials"}, "values": {"electronic_permittivity": 4.99, "refractive_index": 2.23, "principal_refractive_indices": [2.197, 2.197, 2.305], "birefringence": 0.107, "reflectance_below_the_gap": 0.146, "electronic_polarisability_Å3_per_formula_unit": 42.5, "electronic_permittivity_tensor": [[4.83, 0, 0], [0, 4.83, 0], [0, 0, 5.31]], "born_charges_e": [{"site": "Ba", "mean": 2.71, "tensor": [[2.78, 0, 0], [0, 2.92, 0.35], [0, 0.19, 2.43]]}, {"site": "La", "mean": 3.65, "tensor": [[2.7, 0, 0], [0, 2.7, 0], [0, 0, 5.55]]}, {"site": "Y", "mean": 3.51, "tensor": [[3.12, 0.13, 0], [-0.13, 3.12, 0], [0, 0, 4.3]]}, {"site": "S", "mean": -2.55, "tensor": [[-2.14, 0.43, -0.09], [0.29, -2.65, 0.07], [-0.04, -0.01, -2.86]]}]}, "ground_state": {"method": "r²SCAN+rVV10", "program": "dft", "energy_above_hull_meV_per_atom": 0, "magnetic_order": "none"}, "run_times": {"this_property": ["HSE06 single point (22 atoms, 2×2×2 k-mesh): 27 s on 16 vCPUs (Intel Xeon).", "HSE06 DFPT permittivity and Born charges with their ground state (22 atoms, 2×2×2 k-mesh, further k-points of its own for the field's response): 3.4 min on 32 vCPUs (Intel Xeon).", "Together these used 2.0 vCPU-hours."]}}